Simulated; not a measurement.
{"step": "SiFI2* → SiI2* + F*", "face": "Mo₃Si(110)", "about": "Part of a network of reactions for the thermal atomic layer deposition of Mo3Si on itself. The slab was cut from the crystal at rev-vdW-DF2's lattice (a = 4.891 Å), and is 6.7 Å thick, with its lowest 44% of atoms held and Si outermost. In rev-vdW-DF2 it had the lowest surface energy of 15 endings of 5 low-index faces that aren't polar, each in its smallest cell, at chemical potentials midway between those of the film's equilibria with its two neighbouring solids. In rev-vdW-DF2's tests of this slab with Cl, CO and an adatom, a finer k-mesh than the energies' moved an energy of adsorption by up to 0.008 eV (0.5%), a wider cell (where the site was the same) by 0.005 eV (0.3%), and more held layers by 0.05 eV (3.1%), where the percentages are of those energies' mean size.", "method": "Plane-wave PAW DFT in our DFT code. rev-vdW-DF2 made the structures and vibrations, from starts that learned potentials proposed, and r²SCAN+rVV10, optB88-vdW and RPBE are single points on those structures. optB88-vdW is close kin to rev-vdW-DF2, so their agreement shows little, and RPBE has no dispersion, so it binds large fragments too weakly. A star marks what is adsorbed. Each fragment is alone in its cell on a clean face, where a film that grows is crowded and rough. Energies are electronic, with no zero-point energy unless they say so. The slab is Mo48Si24, with its lowest 32 atoms held, in a cell of 1.35 nm² by 25 Å, with a dipole correction. Its k-mesh is 2×2 shifted for structures and 3×3 shifted for energies, which are extrapolated from a Gaussian smearing of 0.2 eV. Each energy had a search for lower electronic states. rev-vdW-DF2's also tested for a magnet, and the other methods have spin only where it found one. Wavenumbers are with the slab held still, so by the reduced mass the stretch of a bond to one of its atoms is too low, by up to about half where that atom is much the lighter. Reactants and products are each at their lowest found, and apart, from runs that aren't among those timed here. Atoms count as bonded within 1.22 times the sum of their covalent radii plus 0.1 Å, and hollows of different stacking aren't told apart.", "search": "The learned potential PET-MAD began 18 scans and 40 guesses with the bonds half made, and refined the lowest, which it also tried at 24 other places. Another learned potential climbed from 32 copies of the lowest tops. DFT tried 2 of the lowest paths, and a lower one may exist. Moves between sites and conformers are taken to be faster than the step. One calculator jumped between all these structures, which is the likely cause of any warning on its trajectory's energy.", "known_errors": ["Against 15 barriers of small molecules on Ru, Rh, Ir and NiAl, derived from measurements (three are those of functionals that match molecular beams, one of them RPBE), the mean absolute error was 0.41 eV (46% of the mean size) in rev-vdW-DF2, 0.50 (55%) in r²SCAN+rVV10, 0.35 (39%) in optB88-vdW and 0.16 (18%) in RPBE. On average rev-vdW-DF2 put the 7 from the gas 0.56 eV (77%) too low, the 5 splittings on the surface 0.29 eV (31%) too low and the 3 recombinations 0.28 eV (22%) too high. In rev-vdW-DF2, 29 differences between them of over 0.2 eV (0.87 on average) were 58% off, and 86% had the right sign. So rev-vdW-DF2 missed our pass mark (0.2 eV and 25%, with differences under 50% off and 85% right in sign). RPBE met it. Trends between faces are barely tested. No measured case had a halogen, a precursor or a large ligand, or was on Mo or a silicide.", "A random 162 steps were searched again on PET-MAD alone, about three times as hard and from another seed. In rev-vdW-DF2 its top was over 0.1 eV lower (about 14% of a typical barrier) in 24, and that much higher in 11. Only 10 of the lower ones were converged saddles that lead to the products, and those were at most 0.5 eV lower.", "As a test of the program alone, VASP made r²SCAN+rVV10 single points on the same structures for 1099 steps of smaller fragments without spin. Its barriers differed from our DFT code's by a mean 0.004 eV (0.6% of their mean size), and by at most 0.03."], "outcome": "The top is a saddle that was converged on DFT's forces, with a negative curvature along its mode. DFT relaxations from its two sides gave the structures before and after it. Those could stop at 0.05 eV/Å, so either may be a shelf and no true minimum.", "top_above_the_reactants_eV": {"rev-vdW-DF2": 1.1, "r²SCAN+rVV10": 1.14, "optB88-vdW": 1.09, "RPBE": 0.94, "range": "0.20 eV, 19% of their mean size (0.05 eV without RPBE)"}, "reaction_energy_eV": {"rev-vdW-DF2": 0.38, "r²SCAN+rVV10": 0.53, "optB88-vdW": 0.38, "RPBE": 0.42, "range": "0.15 eV, 35% of their mean size (0.15 eV without RPBE)", "signs": "agree"}, "rates": {"about": "By transition-state theory, at kT/h over the highest in free energy of the top and the two sides, with no tunnelling, diffusion or count of equivalent paths. Where two fragments meet, a constant is per site, and is to be multiplied by both coverages. The adsorbate's atoms vibrate harmonically on a rigid slab, with imaginary modes and those under 50 cm⁻¹ raised to that, which understates the entropy of what is loosely bound.", "°C": [200, 300, 400], "forward": {"rev-vdW-DF2_zero_point_change_to_the_top_eV": -0.02, "rev-vdW-DF2_prefactor_over_the_top_at_300_°C_per_s": "3.2e+12", "log10_rate_constant_per_s": {"rev-vdW-DF2": [1.0, 3.1, 4.5], "r²SCAN+rVV10": [0.5, 2.6, 4.1], "optB88-vdW": [1.2, 3.2, 4.6], "RPBE": [2.8, 4.5, 5.7], "range": [2.3, 1.9, 1.6], "range_without_RPBE": [0.7, 0.6, 0.5]}}, "backward": {"rev-vdW-DF2_zero_point_change_to_the_top_eV": 0.0, "rev-vdW-DF2_prefactor_over_the_top_at_300_°C_per_s": "1.4e+12", "log10_rate_constant_per_s": {"rev-vdW-DF2": [4.5, 5.8, 6.8], "r²SCAN+rVV10": [5.6, 6.7, 7.5], "optB88-vdW": [4.6, 5.9, 6.9], "RPBE": [6.6, 7.6, 8.3], "range": [2.1, 1.8, 1.5], "range_without_RPBE": [1.1, 0.9, 0.7]}}}, "in_rev-vdW-DF2": {"apart": {"SiFI2*": "Si to 1 Mo and 1 Si; I to 1 Mo (×2)", "F*": "F to 1 Si", "SiI2*": "I to 1 Mo (×2); Si to 1 Mo and 1 Si"}, "along_the_path": {"before": {"eV_against_the_top_on_the_structures_mesh": -1.08, "parting_F1–Si2_Å": 1.62, "bonded": "Si to 1 Mo and 1 Si; I to 1 Mo (×2)"}, "top": {"eV_against_the_top_on_the_structures_mesh": 0.0, "parting_F1–Si2_Å": 2.28, "bonded": "F to 1 Si; Si to 1 Mo and 1 Si; I to 1 Mo"}, "after": {"eV_against_the_top_on_the_structures_mesh": -0.44, "parting_F1–Si2_Å": 3.47, "bonded": "F to 1 Si; Si to 1 Mo and 1 Si; I to 1 Mo"}}, "at_the_top": {"bonds_to_the_slab_Å": {"F1–Si(s)": [1.74], "Si2–Mo(s)": [2.41], "Si2–Si(s)": [2.76], "I3–Mo(s)": [3.01]}, "own_bonds_Å": {"F1–Si2": 2.28, "Si2–I3": 2.58, "Si2–I4": 2.48}, "bader_charge_e": -0.78, "bader_charges_e": {"F1": -0.88, "Si2": 0.86, "I3": -0.35, "I4": -0.41}, "work_function_eV": {"clean": 4.7, "with_it": 4.75}, "d_band_centre_of_the_bonded_atoms_when_clean_eV": -0.28, "largest_move_of_a_slab_atom_Å": 0.13, "wavenumbers_cm-1": "134i 19 30 46 62 80 110 154 172 289 397 460", "structure_Å": "F1 0.00 0.00 1.80; Si2 -2.28 -0.02 1.84; I3 -2.05 -2.51 2.48; I4 -2.43 1.22 3.98; Si(s) -0.16 -0.28 0.09; Mo(s) -2.60 0.51 -0.49; Mo(s) -1.75 -2.49 -0.51"}}, "run_times": ["a search for a fragment's poses with the learned potential PET-MAD (76 atoms): 322 s on 16 vCPUs (AMD EPYC).", "a search for a step's saddles with the learned potential PET-MAD (76 atoms): 1,662 s on 16 vCPUs (Intel Xeon).", "rev-vdW-DF2 search for a saddle and its ends in our DFT code, with the learned potential PET-MAD choosing the steps (76 atoms): 521 s on 16 vCPUs (AMD EPYC).", "rev-vdW-DF2 relaxation of a slab in our DFT code (72 atoms): 31 s on 16 vCPUs (AMD EPYC).", "rev-vdW-DF2 single point on a slab in our DFT code, with a search for lower electronic states, 3 runs (72 to 76 atoms): 15 to 246 s each on 16 vCPUs (AMD EPYC).", "r²SCAN+rVV10 single point on a slab in our DFT code, with a search for lower electronic states, 2 runs (72 to 76 atoms): 108 to 262 s each on 16 vCPUs (AMD EPYC, Intel Xeon).", "optB88-vdW single point on a slab in our DFT code, with a search for lower electronic states, 2 runs (72 to 76 atoms): 43 to 69 s each on 16 vCPUs (AMD EPYC).", "RPBE single point on a slab in our DFT code, with a search for lower electronic states, 2 runs (72 to 76 atoms): 35 to 63 s each on 16 vCPUs (AMD EPYC, Intel Xeon).", "searches for saddles and their ends with a learned potential, and not DFT (76 atoms): 19 s on one shared H100.", "rev-vdW-DF2 force constants of an adsorbate by finite differences in our DFT code (76 atoms): 528 s on 16 vCPUs (Intel Xeon)."]}